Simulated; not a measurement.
{"formula": "Tl2HgSiSe4", "space_group": "I-42m", "property": "Seebeck coefficient against doping and temperature", "of": {"carriers": "holes"}, "method": {"name": "Boltzmann equation at a constant relaxation time, on HSE06's bands with spin–orbit coupling, as our own script fitted them to its levels and r²SCAN's", "program": "The DFT code and BoltzTraP2 26.3.1", "known_error": "In our tests on 16 doped crystals with gaps under 1 eV in r²SCAN, it missed 66 measured coefficients by 20 μV/K in the median, and nine in ten by under 70."}, "notes": ["BoltzTraP2 interpolated the bands from 102 k-points that symmetry leaves distinct, and misses further points near the edges by about 2 meV.", "Each mass is that of one parabolic band with as many holes and the same conductivity or Seebeck coefficient.", "The values without an axis are for grains of all orientations side by side.", "While one sign of carrier conducts, the coefficient depends on how the relaxation time changes with energy, and not on its length. The second set of values has scattering in proportion to the density of states, which in doped crystals missed measurements by more, nearly always falling short, and sometimes had the wrong sign.", "The highest power factor is sought among the dopings of 10¹⁷ to 10²¹ per cm³ that give the coefficient the carriers' own sign, and leave the Fermi level within 0.5 eV of the gap.", "Doping only moves the Fermi level in the static crystal's bands, which is crude at 10²¹ per cm³. Phonon drag and polarons are left out, and whether the crystal can be so doped or so heated isn't calculated.", "The remaining notes are on the crystal's structure and ground state.", "Without spin–orbit coupling, a narrow gap in r²SCAN+rVV10 of a compound of Sb, Te, Hg or Tl can be too wide as well as too narrow.", "With spin–orbit coupling a gap in r²SCAN+rVV10 is usually too narrow, so it needn't be nearer the real one than the gap without."], "caution": "Some of these results are doubtful; see the notes after them.", "structure": {"cell": {"a": 7.969, "c": 6.744}, "sites": [["Tl", "4c", 0, 0.5, 0], ["Hg", "2a", 0, 0, 0], ["Si", "2b", 0, 0, 0.5], ["Se", "8i", 0.1627, 0.1627, 0.294]], "relaxed_in": "r²SCAN+rVV10", "starting_structure": "a calculated one from the Materials Project"}, "values": {"net_doping_per_cm3": [1e+18, 1e+19, 1e+20, 1e+21], "seebeck_coefficient_microvolt_per_K": {"300 K": [493, 296, 114, 24], "600 K": [570, 372, 180, 55], "900 K": [604, 423, 230, 87]}, "seebeck_coefficient_with_scattering_by_density_of_states_microvolt_per_K": {"300 K": [462, 266, 87, -15], "600 K": [531, 333, 141, -13], "900 K": [538, 373, 178, 5]}, "seebeck_coefficient_by_axis_microvolt_per_K": {"a": {"300 K": [490, 293, 111, 15], "600 K": [564, 366, 174, 35], "900 K": [601, 412, 217, 61]}, "c": {"300 K": [539, 341, 149, 59], "600 K": [628, 430, 237, 125], "900 K": [622, 505, 313, 164]}}, "conductivity_over_relaxation_time_1e18_per_ohm_m_s": {"300 K": [0.042, 0.42, 4.0, 24], "600 K": [0.038, 0.38, 3.6, 23], "900 K": [0.034, 0.33, 3.2, 21]}, "conductivity_over_relaxation_time_by_axis_1e18_per_ohm_m_s": {"a": {"300 K": [0.06, 0.6, 5.6, 29], "600 K": [0.053, 0.52, 4.9, 26], "900 K": [0.044, 0.44, 4.1, 23]}, "c": {"300 K": [0.0073, 0.075, 0.94, 14], "600 K": [0.0099, 0.1, 1.1, 16], "900 K": [0.013, 0.12, 1.3, 16]}}, "undoped_seebeck_coefficient_microvolt_per_K": {"600 K": -183, "900 K": -194}, "undoped_seebeck_coefficient_with_scattering_by_density_of_states_microvolt_per_K": {"600 K": -544, "900 K": -408}, "undoped_seebeck_coefficient_by_axis_microvolt_per_K": {"a": {"600 K": 214, "900 K": 87}, "c": {"600 K": -886, "900 K": -614}}, "undoped_conductivity_over_relaxation_time_1e18_per_ohm_m_s": {"600 K": 0.00011, "900 K": 0.0071}, "undoped_conductivity_over_relaxation_time_by_axis_1e18_per_ohm_m_s": {"a": {"600 K": 0.00011, "900 K": 0.0064}, "c": {"600 K": 0.00012, "900 K": 0.0085}}, "undoped_carriers_of_each_sign_per_cm3": {"600 K": 1200000000000000.0, "900 K": 7.8e+16}, "fermi_level_below_the_valence_band_top_eV": {"300 K": [-0.09, -0.03, 0.06, 0.32], "600 K": [-0.23, -0.11, 0.03, 0.3], "900 K": [-0.39, -0.21, -0.02, 0.27]}, "conductivity_mass_in_electron_masses": {"300 K": [0.66, 0.67, 0.7, 1.2], "600 K": [0.73, 0.74, 0.77, 1.2], "900 K": [0.85, 0.85, 0.89, 1.3]}, "seebeck_mass_in_electron_masses": {"300 K": [1.0, 0.99, 0.91, 0.79], "600 K": [0.9, 0.9, 0.87, 0.94], "900 K": [0.89, 0.89, 0.89, 1.0]}, "highest_power_factor_over_relaxation_time_1e10_W_per_m_K2_s": {"300 K": 5.6, "600 K": 12, "900 K": 19}, "doping_at_that_power_factor_per_cm3": {"300 K": 6e+19, "600 K": 1e+20, "900 K": 3e+20}, "seebeck_coefficient_at_that_power_factor_microvolt_per_K": {"300 K": 155, "600 K": 160, "900 K": 160}, "gap_of_these_bands_eV": 1.1}, "ground_state": {"method": "r²SCAN+rVV10", "program": "dft", "energy_above_hull_meV_per_atom": 0, "magnetic_order": "none"}, "notes_on_the_results": {"notes": ["The bands are r²SCAN's, corrected by a fit to HSE06's own levels at 36 k-points. Near the edges the fit misses a point that is left out of it by about 1 meV, on average.", "The bands have a gap of 1.10 eV, against a gap of 0.91 eV in r²SCAN with spin–orbit coupling.", "Within 0.3 eV of their top, the valence bands have maxima at the zone-boundary point k = (1, 0, 0) (one valley). Here k is in the reciprocal axes of the conventional cell. Valleys with a barrier of under 15 meV between them count as one.", "The undoped crystal's own electrons and holes change the coefficient by 10 μV/K or more up to 10¹⁸ per cm³ at 900 K, and the second set's often at heavier doping and lower temperature too. Those values hang on the gap, and on giving electrons and holes the same relaxation time.", "The undoped values hang on the gap, and the coefficient above all on the assumption that electrons and holes have the same relaxation time. At 600 and 900 K they hold only for a perfect crystal, since a real one's defects can outnumber so few carriers. At 600 K the coefficient can be tens of μV/K off, since the sums count no state over 18 kT from the Fermi level. At 300 K the gap is too wide for the sums to give them."]}, "run_times": {"this_property": ["r²SCAN single point, 2 runs (8 atoms): 7 s (45 k-points) and 18 s (192 k-points) on 4 vCPUs (AMD EPYC).", "r²SCAN single point with band energies, 2 runs (8 atoms, 45 k-points): 10 s (bands at 10 k-points) and 16 s (bands at 36 k-points) on 4 vCPUs (AMD EPYC).", "r²SCAN+SOC single point with band energies, 3 runs (8 atoms, 45 k-points): from 15 s (bands at 27 k-points) to 21 s (bands at 52 k-points) on 16 vCPUs (AMD EPYC), summing to 56 s.", "r²SCAN+SOC single point with band energies (8 atoms, 45 k-points, bands at 6 k-points): 23 s on 4 vCPUs (AMD EPYC).", "Gaussian-process model of a hybrid's correction to the bands, 3 runs: 1 to 2 s each on 4 vCPUs (AMD EPYC), summing to 5 s.", "HSE06+SOC single point with band energies, 2 runs (8 atoms, 3×3×3 k-mesh, light settings): 1.9 min (bands at 12 k-points) and 3.3 min (bands at 18 k-points) on 16 vCPUs (AMD EPYC).", "BoltzTraP2, band interpolation and Boltzmann transport (8 atoms, 12 bands, 102 irreducible k-points): 6 s on 4 vCPUs (AMD EPYC).", "BoltzTraP2, band interpolation and search for valleys (8 atoms, 12 bands, 102 irreducible k-points): 3 s on 4 vCPUs (AMD EPYC).", "Together these used 1.7 vCPU-hours."]}}